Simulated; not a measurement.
{"pair": "B–N", "atomic_numbers": [5, 7], "series": ["Short-range repulsion between B and another atom", "Short-range repulsion between N and another atom"], "about": "The energy of two neutral atoms as they're pushed together, over that of the separate atoms in the same method. It sets how an ion scatters and slows in plasma etching, sputtering and implantation. Each value is that of the lowest electronic state found with the nuclei at rest. A real collision can be too fast to stay in that state, and can eject electrons, and in a solid the neighbours change the last few eV.", "method": "All-electron calculations in PySCF, spin-unrestricted, with scalar relativity (spin-free X2C), Gaussian nuclei, density fitting and no spin–orbit coupling. The basis is Dyall's uncontracted all-electron triple-zeta one, to which we added even-tempered diffuse functions, and d and f functions in its gaps. It has no counterpoise correction. Of the functionals, r²SCAN is the main one, and only ωB97M-V has a term for dispersion.", "search": "At each distance r²SCAN searched the spins and the numbers of filled σ, π, δ and φ orbitals, in the like double-zeta basis, with real orbitals and the symmetry C2v. It moved one electron at a time, tried the neighbouring distances' configurations and orbitals, and tried opposite spins on the two atoms. The other methods ranked up to twelve of its configurations within 2 eV of its lowest, in that basis. Its own lowest few and each of theirs were then run in the triple-zeta basis, where each method gives its lowest. They all start from r²SCAN's orbitals, so they can miss a state that it puts higher or lacks, as where Hartree–Fock would part the two spins further, or slide into another of the same symmetry. No solution's stability was tested, so one may be a saddle point, and too high. For each free atom, up to eight within 2 eV were run in every method. A d-block atom was also run from every high-spin filling of its s and d orbitals, and of their hybrids. Under about 100 eV, Hartree–Fock then made a like search of its own for the pair, and gives the lower of its two results. MP2 and CCSD(T) weren't run on that search's states.", "correlated_methods": "CCSD(T) is unrestricted MP2 in the triple-zeta basis, plus the difference between CCSD(T) and MP2 in the double-zeta one, without its highest empty orbitals. For the pair it's the lowest over the configurations that are lowest in r²SCAN, ωB97M-V or MP2. A run with an amplitude over 0.6 has broken down, and isn't counted, for the pair or for an atom. CCSD(T) also needs the same Hartree–Fock determinant in both bases. So under 100 eV it isn't given where a jump in the difference between their MP2 correlation energies suggests otherwise, as at about 0.2% of points. MP2 and CCSD(T) correlate all 12 electrons.", "formulas": "ZBL, Kr–C and Molière aren't calculations of this pair. They're the general screened Coulomb formulas that simulators of sputtering and implantation use, with the last two on Firsov's screening length, as in SDTrimSP's manual (Mutzke et al., report IPP 2019-02).", "numerical_checks": "A sample of 89 pairs was searched again, about twice as widely. Atoms with open d shells are the hardest to search, and there is one such atom in 39 of those pairs, and two in 14. Of the sample's 1845 distances, the second search was over 0.05 eV lower at 5 (at worst by 0.08 eV, for Mg–La at 2.2 Å, or 4% of its energy of 2.11 eV), and the first at 4 (at worst by 0.12 eV, for Br–Zr at 2 Å, or 7.1% of its energy of -1.67 eV). At 24 test geometries of 12 pairs, a much finer grid, exact integrals on the same density, and dropping fewer nearly dependent functions each moved r²SCAN's repulsion by at most 0.004 eV, and at most 0.7%.", "lab_check": "This sort of pair hasn't been checked against measurements, which we have only for pairs of noble gases. Pairs of noble gases missed our check against 26 curves of 14 pairs, which were fitted to the scattering of fast beams between 1954 and 1974, and mostly come from one review (Leonas, Sov. Phys. Usp. 15, 266 (1973)). At the middles of those curves, from 0.4 to 78 eV, r²SCAN's closest approach is off by a mean 5.4% (the mark was 5%, the signed mean is +3.7% and the worst 13%), CCSD(T)'s by 5.4% and the ZBL formula's by 9.7%. In its changes between pairs, of a mean 0.61 Å, r²SCAN is off by 21% (the mark was a third), with the right sign in 219 of the 222 over 0.1 Å.", "doubts": ["Some of these results are doubtful; see the notes after them."], "free_atoms_in_r²SCAN": {"B": {"spin": 1, "highest_filled_level_eV": -4.58}, "N": {"spin": 3, "highest_filled_level_eV": -8.89}}, "energies_eV": [{"distance_Å": 0.05, "r²SCAN": 7369.9, "LDA": 7370.1, "PBE0": 7370.6, "ωB97M-V": 7370.3, "Hartree–Fock": 7374.2, "MP2": 7370.5, "CCSD(T)": 7371.3, "ZBL": 7198.4, "Kr–C": 7569.5, "Molière": 7211.9}, {"distance_Å": 0.07, "r²SCAN": 4736.6, "LDA": 4735.2, "PBE0": 4737.5, "ωB97M-V": 4737.7, "Hartree–Fock": 4741.5, "MP2": 4738.0, "CCSD(T)": 4738.6, "ZBL": 4580.1, "Kr–C": 4872.2, "Molière": 4633.3}, {"distance_Å": 0.1, "r²SCAN": 2868.5, "LDA": 2866.0, "PBE0": 2869.7, "ωB97M-V": 2870.7, "Hartree–Fock": 2874.2, "MP2": 2870.8, "CCSD(T)": 2871.6, "ZBL": 2733.7, "Kr–C": 2946.3, "Molière": 2806.1}, {"distance_Å": 0.125, "r²SCAN": 2043.0, "LDA": 2039.9, "PBE0": 2044.1, "ωB97M-V": 2045.2, "Hartree–Fock": 2048.6, "MP2": 2045.3, "CCSD(T)": 2046.3, "ZBL": 1933.8, "Kr–C": 2103.4, "Molière": 2007.4}, {"distance_Å": 0.15, "r²SCAN": 1514.8, "LDA": 1511.3, "PBE0": 1515.7, "ωB97M-V": 1516.6, "Hartree–Fock": 1520.1, "MP2": 1517.0, "CCSD(T)": 1517.9, "ZBL": 1434.5, "Kr–C": 1574.4, "Molière": 1505.0}, {"distance_Å": 0.2, "r²SCAN": 895.2, "LDA": 891.7, "PBE0": 895.6, "ωB97M-V": 896.2, "Hartree–Fock": 899.9, "MP2": 896.3, "CCSD(T)": 897.1, "ZBL": 865.3, "Kr–C": 968.1, "Molière": 927.6}, {"distance_Å": 0.25, "r²SCAN": 565.3, "LDA": 562.0, "PBE0": 565.6, "ωB97M-V": 566.0, "Hartree–Fock": 569.3, "MP2": 566.0, "CCSD(T)": 566.7, "ZBL": 564.8, "Kr–C": 646.0, "Molière": 620.7}, {"distance_Å": 0.3, "r²SCAN": 376.5, "LDA": 373.3, "PBE0": 376.6, "ωB97M-V": 376.9, "Hartree–Fock": 380.0, "MP2": 376.8, "CCSD(T)": 377.6, "ZBL": 388.2, "Kr–C": 454.8, "Molière": 439.5}, {"distance_Å": 0.35, "r²SCAN": 262.7, "LDA": 259.5, "PBE0": 262.7, "ωB97M-V": 263.0, "Hartree–Fock": 265.9, "MP2": 262.9, "CCSD(T)": 263.6, "ZBL": 277.0, "Kr–C": 332.6, "Molière": 324.5}, {"distance_Å": 0.4, "r²SCAN": 191.0, "LDA": 188.0, "PBE0": 190.9, "ωB97M-V": 191.2, "Hartree–Fock": 194.1, "MP2": 191.2, "CCSD(T)": 191.8, "ZBL": 203.4, "Kr–C": 250.2, "Molière": 247.3}, {"distance_Å": 0.45, "r²SCAN": 143.7, "LDA": 140.9, "PBE0": 143.6, "ωB97M-V": 143.8, "Hartree–Fock": 146.7, "MP2": 143.9, "CCSD(T)": 144.5, "ZBL": 152.8, "Kr–C": 192.3, "Molière": 193.4}, {"distance_Å": 0.5, "r²SCAN": 110.9, "LDA": 108.4, "PBE0": 110.7, "ωB97M-V": 110.9, "Hartree–Fock": 113.8, "MP2": 111.0, "CCSD(T)": 111.6, "ZBL": 117.0, "Kr–C": 150.4, "Molière": 154.3}, {"distance_Å": 0.6, "r²SCAN": 66.16, "LDA": 64.38, "PBE0": 66.15, "ωB97M-V": 66.53, "Hartree–Fock": 68.89, "MP2": 66.66, "CCSD(T)": 67.26, "ZBL": 71.91, "Kr–C": 95.89, "Molière": 102.9}, {"distance_Å": 0.7, "r²SCAN": 35.14, "LDA": 33.73, "PBE0": 35.14, "ωB97M-V": 35.47, "Hartree–Fock": 37.58, "MP2": 35.51, "CCSD(T)": 36.07, "ZBL": 46.37, "Kr–C": 63.74, "Molière": 71.65}, {"distance_Å": 0.8, "r²SCAN": 16.42, "LDA": 15.19, "PBE0": 16.43, "ωB97M-V": 16.72, "Hartree–Fock": 18.74, "MP2": 16.74, "CCSD(T)": 17.27, "ZBL": 31.03, "Kr–C": 43.76, "Molière": 51.44}, {"distance_Å": 0.9, "r²SCAN": 5.686, "LDA": 4.336, "PBE0": 5.705, "ωB97M-V": 5.973, "Hartree–Fock": 7.983, "MP2": 6.011, "CCSD(T)": 6.455, "ZBL": 21.38, "Kr–C": 30.85, "Molière": 37.73}, {"distance_Å": 1.0, "r²SCAN": -0.23, "LDA": -1.624, "PBE0": -0.174, "ωB97M-V": 0.074, "Hartree–Fock": 2.199, "MP2": 0.196, "CCSD(T)": 0.483, "ZBL": 15.07, "Kr–C": 22.23, "Molière": 28.11}, {"distance_Å": 1.1, "r²SCAN": -3.147, "LDA": -4.549, "PBE0": -3.054, "ωB97M-V": -2.821, "Hartree–Fock": -0.556, "MP2": -2.615, "CCSD(T)": -2.523, "ZBL": 10.83, "Kr–C": 16.31, "Molière": 21.2}], "closest_approach": {"about": "The turning point of a head-on collision with that energy in the centre-of-mass frame, by interpolating each method's energies.", "values": [{"energy_eV": 1, "distance_Å": {"r²SCAN": 0.973, "LDA": 0.948, "PBE0": 0.974, "ωB97M-V": 0.979, "Hartree–Fock": 1.031, "MP2": 0.981, "CCSD(T)": 0.988, "ZBL": 1.969, "Kr–C": 2.219, "Molière": 2.345}, "formulas'_errors_in_%_of_r²SCAN's_distance": {"ZBL": 102.4, "Kr–C": 128.1, "Molière": 141.0}, "of_the_methods_but_Hartree–Fock": {"spread_in_%_of_r²SCAN's_distance": 4.2, "against_ZBL": "all stop the atoms closer together"}}, {"energy_eV": 3, "distance_Å": {"r²SCAN": 0.938, "LDA": 0.918, "PBE0": 0.938, "ωB97M-V": 0.942, "Hartree–Fock": 0.982, "MP2": 0.943, "CCSD(T)": 0.95, "ZBL": 1.536, "Kr–C": 1.738, "Molière": 1.871}, "formulas'_errors_in_%_of_r²SCAN's_distance": {"ZBL": 63.8, "Kr–C": 85.4, "Molière": 99.6}, "of_the_methods_but_Hartree–Fock": {"spread_in_%_of_r²SCAN's_distance": 3.4, "against_ZBL": "all stop the atoms closer together"}}, {"energy_eV": 10, "distance_Å": {"r²SCAN": 0.853, "LDA": 0.841, "PBE0": 0.853, "ωB97M-V": 0.855, "Hartree–Fock": 0.876, "MP2": 0.856, "CCSD(T)": 0.861, "ZBL": 1.125, "Kr–C": 1.269, "Molière": 1.382}, "formulas'_errors_in_%_of_r²SCAN's_distance": {"ZBL": 31.9, "Kr–C": 48.8, "Molière": 62.1}, "of_the_methods_but_Hartree–Fock": {"spread_in_%_of_r²SCAN's_distance": 2.3, "against_ZBL": "all stop the atoms closer together"}}, {"energy_eV": 30, "distance_Å": {"r²SCAN": 0.723, "LDA": 0.716, "PBE0": 0.723, "ωB97M-V": 0.724, "Hartree–Fock": 0.734, "MP2": 0.724, "CCSD(T)": 0.727, "ZBL": 0.809, "Kr–C": 0.908, "Molière": 0.978}, "formulas'_errors_in_%_of_r²SCAN's_distance": {"ZBL": 11.9, "Kr–C": 25.7, "Molière": 35.3}, "of_the_methods_but_Hartree–Fock": {"spread_in_%_of_r²SCAN's_distance": 1.5, "against_ZBL": "all stop the atoms closer together"}}, {"energy_eV": 100, "distance_Å": {"r²SCAN": 0.52, "LDA": 0.516, "PBE0": 0.52, "ωB97M-V": 0.52, "Hartree–Fock": 0.526, "MP2": 0.521, "CCSD(T)": 0.522, "ZBL": 0.531, "Kr–C": 0.59, "Molière": 0.607}, "formulas'_errors_in_%_of_r²SCAN's_distance": {"ZBL": 2.1, "Kr–C": 13.4, "Molière": 16.7}, "of_the_methods_but_Hartree–Fock": {"spread_in_%_of_r²SCAN's_distance": 1.2, "against_ZBL": "all stop the atoms closer together"}}, {"energy_eV": 300, "distance_Å": {"r²SCAN": 0.3308, "LDA": 0.3293, "PBE0": 0.3308, "ωB97M-V": 0.331, "Hartree–Fock": 0.3324, "MP2": 0.331, "CCSD(T)": 0.3313, "ZBL": 0.3377, "Kr–C": 0.3676, "Molière": 0.3639}, "formulas'_errors_in_%_of_r²SCAN's_distance": {"ZBL": 2.1, "Kr–C": 11.1, "Molière": 10.0}, "of_the_methods_but_Hartree–Fock": {"spread_in_%_of_r²SCAN's_distance": 0.6, "against_ZBL": "all stop the atoms closer together"}}, {"energy_eV": 1000, "distance_Å": {"r²SCAN": 0.1888, "LDA": 0.1884, "PBE0": 0.1888, "ωB97M-V": 0.1889, "Hartree–Fock": 0.1893, "MP2": 0.1889, "CCSD(T)": 0.189, "ZBL": 0.1847, "Kr–C": 0.1963, "Molière": 0.1915}, "formulas'_errors_in_%_of_r²SCAN's_distance": {"ZBL": -2.2, "Kr–C": 4.0, "Molière": 1.5}, "of_the_methods_but_Hartree–Fock": {"spread_in_%_of_r²SCAN's_distance": 0.3, "against_ZBL": "all stop the atoms farther apart"}}, {"energy_eV": 3000, "distance_Å": {"r²SCAN": 0.097, "LDA": 0.0969, "PBE0": 0.097, "ωB97M-V": 0.097, "Hartree–Fock": 0.0971, "MP2": 0.097, "CCSD(T)": 0.097, "ZBL": 0.094, "Kr–C": 0.0988, "Molière": 0.0955}, "formulas'_errors_in_%_of_r²SCAN's_distance": {"ZBL": -3.1, "Kr–C": 1.9, "Molière": -1.5}, "of_the_methods_but_Hartree–Fock": {"spread_in_%_of_r²SCAN's_distance": 0.1, "against_ZBL": "all stop the atoms farther apart"}}]}, "momentum_transfer_cross_section": {"about": "The classical scattering integral of 1 − cos θ over the impact area, at that energy in the centre-of-mass frame, by our own quadrature. A calculated curve counts only where it's positive, so the pair's attraction is left out. The nuclear stopping is the energy that the moving atom loses to one at rest, integrated over the impact area, and so is that area times half its loss in a head-on collision. It's for the elements' mean masses, and leaves out electronic stopping.", "values": [{"energy_eV": 100, "area_Å²": {"r²SCAN": 1.12, "LDA": 1.1, "PBE0": 1.12, "ωB97M-V": 1.12, "Hartree–Fock": 1.14, "MP2": 1.12, "CCSD(T)": 1.13, "ZBL": 1.19, "Kr–C": 1.48, "Molière": 1.65}, "formulas'_errors_in_%_of_r²SCAN's_area": {"ZBL": 6.1, "Kr–C": 32.6, "Molière": 47.1}, "nuclear_stopping": {"B on N": {"energy_in_the_laboratory_eV": 177, "eV_Å²": {"r²SCAN": 97.5, "ZBL": 103.0}}, "N on B": {"energy_in_the_laboratory_eV": 230, "eV_Å²": {"r²SCAN": 126.0, "ZBL": 134.0}}}}, {"energy_eV": 300, "area_Å²": {"r²SCAN": 0.501, "LDA": 0.494, "PBE0": 0.501, "ωB97M-V": 0.501, "Hartree–Fock": 0.507, "MP2": 0.501, "CCSD(T)": 0.503, "ZBL": 0.514, "Kr–C": 0.623, "Molière": 0.636}, "formulas'_errors_in_%_of_r²SCAN's_area": {"ZBL": 2.6, "Kr–C": 24.5, "Molière": 27.0}, "nuclear_stopping": {"B on N": {"energy_in_the_laboratory_eV": 532, "eV_Å²": {"r²SCAN": 131.0, "ZBL": 134.0}}, "N on B": {"energy_in_the_laboratory_eV": 689, "eV_Å²": {"r²SCAN": 170.0, "ZBL": 174.0}}}}, {"energy_eV": 1000, "area_Å²": {"r²SCAN": 0.174, "LDA": 0.173, "PBE0": 0.174, "ωB97M-V": 0.175, "Hartree–Fock": 0.176, "MP2": 0.175, "CCSD(T)": 0.175, "ZBL": 0.173, "Kr–C": 0.2, "Molière": 0.193}, "formulas'_errors_in_%_of_r²SCAN's_area": {"ZBL": -1.0, "Kr–C": 14.6, "Molière": 10.8}, "nuclear_stopping": {"B on N": {"energy_in_the_laboratory_eV": 1772, "eV_Å²": {"r²SCAN": 152.0, "ZBL": 150.0}}, "N on B": {"energy_in_the_laboratory_eV": 2296, "eV_Å²": {"r²SCAN": 197.0, "ZBL": 195.0}}}}, {"energy_eV": 3000, "area_Å²": {"r²SCAN": 0.055, "LDA": 0.0548, "PBE0": 0.055, "ωB97M-V": 0.055, "Hartree–Fock": 0.0552, "MP2": 0.055, "CCSD(T)": 0.0551, "ZBL": 0.052, "Kr–C": 0.0584, "Molière": 0.0554}, "formulas'_errors_in_%_of_r²SCAN's_area": {"ZBL": -5.4, "Kr–C": 6.3, "Molière": 0.7}, "nuclear_stopping": {"B on N": {"energy_in_the_laboratory_eV": 5315, "eV_Å²": {"r²SCAN": 144.0, "ZBL": 136.0}}, "N on B": {"energy_in_the_laboratory_eV": 6887, "eV_Å²": {"r²SCAN": 186.0, "ZBL": 176.0}}}}]}, "electronic_states": {"about": "In r²SCAN. The screening is the energy as a share of the bare nuclei's repulsion. The spin is the excess of electrons with one spin over those with the other, or 2S. Where S² is well over S(S + 1), the determinant mixes several spin states, and its spin needn't be the true ground state's. Other methods' spins are given where their lowest configuration's differs. A dipole is positive if the second atom's end is. The next configuration's energy is over the lowest's, and is given only where one that was run lies within 1 eV. It has to differ in its numbers of σ, π, δ or φ electrons, or of doubly filled orbitals.", "values": [{"distance_Å": 0.05, "screening": 0.731, "electrons": "8 σ, 4 π", "spin": 0, "S²": 0.0, "highest_filled_level_eV": -4.51, "dipole_D": 0.15, "starts_tried": 7}, {"distance_Å": 0.07, "screening": 0.658, "electrons": "8 σ, 4 π", "spin": 0, "S²": 0.38, "highest_filled_level_eV": -4.41, "dipole_D": 0.22, "next_configuration_eV": 0.81, "starts_tried": 8}, {"distance_Å": 0.1, "screening": 0.569, "electrons": "8 σ, 4 π", "spin": 0, "S²": 0.8, "highest_filled_level_eV": -4.11, "dipole_D": 0.07, "starts_tried": 9}, {"distance_Å": 0.125, "screening": 0.507, "electrons": "8 σ, 4 π", "spin": 2, "S²": 2.0, "highest_filled_level_eV": -3.61, "dipole_D": -0.86, "starts_tried": 9}, {"distance_Å": 0.15, "screening": 0.451, "electrons": "8 σ, 4 π", "spin": 0, "S²": 0.58, "highest_filled_level_eV": -3.39, "dipole_D": 0.94, "spin_in_other_methods": {"Hartree–Fock": 2, "MP2": 2}, "next_configuration_eV": 0.13, "starts_tried": 9}, {"distance_Å": 0.2, "screening": 0.355, "electrons": "8 σ, 4 π", "spin": 0, "S²": 0.0, "highest_filled_level_eV": -3.37, "dipole_D": 2.52, "starts_tried": 6}, {"distance_Å": 0.25, "screening": 0.28, "electrons": "8 σ, 4 π", "spin": 0, "S²": 0.0, "highest_filled_level_eV": -3.75, "dipole_D": 2.57, "starts_tried": 6}, {"distance_Å": 0.3, "screening": 0.224, "electrons": "8 σ, 4 π", "spin": 0, "S²": 0.0, "highest_filled_level_eV": -4.14, "dipole_D": 2.59, "starts_tried": 5}, {"distance_Å": 0.35, "screening": 0.182, "electrons": "8 σ, 4 π", "spin": 0, "S²": 0.0, "highest_filled_level_eV": -4.53, "dipole_D": 2.6, "starts_tried": 5}, {"distance_Å": 0.4, "screening": 0.152, "electrons": "8 σ, 4 π", "spin": 0, "S²": 0.0, "highest_filled_level_eV": -4.87, "dipole_D": 2.63, "starts_tried": 5}, {"distance_Å": 0.45, "screening": 0.128, "electrons": "8 σ, 4 π", "spin": 0, "S²": 0.0, "highest_filled_level_eV": -5.16, "dipole_D": 2.66, "starts_tried": 5}, {"distance_Å": 0.5, "screening": 0.11, "electrons": "8 σ, 4 π", "spin": 0, "S²": 0.0, "highest_filled_level_eV": -5.4, "dipole_D": 2.65, "starts_tried": 5}, {"distance_Å": 0.6, "screening": 0.0788, "electrons": "8 σ, 4 π", "spin": 2, "S²": 2.0, "highest_filled_level_eV": -5.41, "dipole_D": -0.01, "starts_tried": 7}, {"distance_Å": 0.7, "screening": 0.0488, "electrons": "8 σ, 4 π", "spin": 2, "S²": 2.0, "highest_filled_level_eV": -6.88, "dipole_D": 0.32, "starts_tried": 7}, {"distance_Å": 0.8, "screening": 0.0261, "electrons": "8 σ, 4 π", "spin": 2, "S²": 2.0, "highest_filled_level_eV": -7.05, "dipole_D": 0.33, "starts_tried": 7}, {"distance_Å": 0.9, "screening": 0.0102, "electrons": "8 σ, 4 π", "spin": 0, "S²": 0.96, "highest_filled_level_eV": -7.43, "dipole_D": -0.1, "starts_tried": 9}, {"distance_Å": 1.0, "screening": -0.000455, "electrons": "8 σ, 4 π", "spin": 0, "S²": 0.85, "highest_filled_level_eV": -8.09, "dipole_D": -0.83, "starts_tried": 9}, {"distance_Å": 1.1, "screening": -0.00687, "electrons": "8 σ, 4 π", "spin": 0, "S²": 0.78, "highest_filled_level_eV": -8.52, "dipole_D": -1.34, "next_configuration_eV": 0.38, "starts_tried": 9}]}, "convergence_with_the_basis": [{"distance_Å": 0.1, "r²SCAN_eV": {"double_zeta": 2870.4, "triple_zeta": 2868.5, "quadruple_zeta": 2868.3}, "triple_over_quadruple_in_%": 0.0}, {"distance_Å": 0.35, "r²SCAN_eV": {"double_zeta": 265.1, "triple_zeta": 262.7, "quadruple_zeta": 262.7}, "triple_over_quadruple_in_%": 0.0}, {"distance_Å": 0.7, "r²SCAN_eV": {"double_zeta": 35.92, "triple_zeta": 35.14, "quadruple_zeta": 35.07}, "triple_over_quadruple_in_%": 0.2}, {"distance_Å": 0.9, "r²SCAN_eV": {"double_zeta": 6.055, "triple_zeta": 5.686, "quadruple_zeta": 5.656}, "triple_over_quadruple_in_%": 0.5}], "against_VASP": {"about": "How close VASP's PAW files can come. These are other runs than those above: r²SCAN without spin and with Fermi smearing of 0.3 eV, for the pair and its atoms, so that both codes treat spin and occupations alike. The values are free energies. VASP had its PBE-made files, a cubic box of 11 Å and the stated cutoff. Its error is against PySCF with all electrons, and includes those of its frozen cores, its overlapping spheres, its cutoff and its box, and that of PySCF's basis. The box's reached 3.5% in tests with Cs, at 3 eV. VASP's error is given as a percentage only where the all-electron repulsion is over 3 eV. A null is a run that didn't converge or finish, as VASP's may not where its spheres overlap far.", "values": [{"distance_Å": 0.4, "all_electrons_eV": 187.9, "VASP_eV": {"B and N at 400 eV": 200.3, "B_h_GW and N_h_GW at 900 eV": 155.3}, "error_in_%": {"B and N at 400 eV": 6.6, "B_h_GW and N_h_GW at 900 eV": -17.4}}, {"distance_Å": 0.45, "all_electrons_eV": 140.7, "VASP_eV": {"B and N at 400 eV": 152.7, "B_h_GW and N_h_GW at 900 eV": 123.7}, "error_in_%": {"B and N at 400 eV": 8.5, "B_h_GW and N_h_GW at 900 eV": -12.0}}, {"distance_Å": 0.5, "all_electrons_eV": 107.8, "VASP_eV": {"B and N at 400 eV": 116.7, "B_h_GW and N_h_GW at 900 eV": 101.2}, "error_in_%": {"B and N at 400 eV": 8.3, "B_h_GW and N_h_GW at 900 eV": -6.1}}, {"distance_Å": 0.6, "all_electrons_eV": 64.05, "VASP_eV": {"B and N at 400 eV": 66.89, "B_h_GW and N_h_GW at 900 eV": 63.07}, "error_in_%": {"B and N at 400 eV": 4.4, "B_h_GW and N_h_GW at 900 eV": -1.5}}, {"distance_Å": 0.7, "all_electrons_eV": 33.57, "VASP_eV": {"B and N at 400 eV": 35.12, "B_h_GW and N_h_GW at 900 eV": 33.16}, "error_in_%": {"B and N at 400 eV": 4.6, "B_h_GW and N_h_GW at 900 eV": -1.2}}, {"distance_Å": 0.8, "all_electrons_eV": 14.35, "VASP_eV": {"B and N at 400 eV": 15.19, "B_h_GW and N_h_GW at 900 eV": 14.25}, "error_in_%": {"B and N at 400 eV": 5.9, "B_h_GW and N_h_GW at 900 eV": -0.7}}, {"distance_Å": 0.9, "all_electrons_eV": 3.268, "VASP_eV": {"B and N at 400 eV": 3.581, "B_h_GW and N_h_GW at 900 eV": 3.242}, "error_in_%": {"B and N at 400 eV": 9.6, "B_h_GW and N_h_GW at 900 eV": -0.8}}, {"distance_Å": 1.0, "all_electrons_eV": -2.779, "VASP_eV": {"B and N at 400 eV": -2.675, "B_h_GW and N_h_GW at 900 eV": -2.795}}, {"distance_Å": 1.1, "all_electrons_eV": -5.865, "VASP_eV": {"B and N at 400 eV": -5.816, "B_h_GW and N_h_GW at 900 eV": -5.878}}, {"distance_Å": 1.2, "all_electrons_eV": -7.215, "VASP_eV": {"B and N at 400 eV": -7.186, "B_h_GW and N_h_GW at 900 eV": -7.225}}, {"distance_Å": 1.3, "all_electrons_eV": -7.554, "VASP_eV": {"B and N at 400 eV": -7.537, "B_h_GW and N_h_GW at 900 eV": -7.56}}, {"distance_Å": 1.4, "all_electrons_eV": -7.338, "VASP_eV": {"B and N at 400 eV": -7.33, "B_h_GW and N_h_GW at 900 eV": -7.343}}, {"distance_Å": 1.5, "all_electrons_eV": -6.845, "VASP_eV": {"B and N at 400 eV": -6.845, "B_h_GW and N_h_GW at 900 eV": -6.848}}, {"distance_Å": 1.6, "all_electrons_eV": -6.239, "VASP_eV": {"B and N at 400 eV": -6.244, "B_h_GW and N_h_GW at 900 eV": -6.24}}]}, "notes_on_the_results": {"doubts": ["At 0.15, 1.1 Å a coupled-cluster amplitude is over 0.25, so one determinant describes the pair poorly, and MP2 and CCSD(T) are less sure there."]}, "run_times": ["a free atom's levels in PySCF, in r²SCAN and then Hartree–Fock, to choose its frozen core, 2 runs (1 atoms): 2 s each on 16 vCPUs (AMD EPYC).", "all-electron runs of a free atom in PySCF: a search of its configurations in r²SCAN, and then LDA, PBE0, ωB97M-V, Hartree–Fock, MP2 and CCSD(T), 2 runs (1 atoms): 6 to 9 s each on 16 vCPUs (AMD EPYC).", "all-electron runs of the pair at each distance in PySCF: a search of its configurations in r²SCAN, and then LDA, PBE0, ωB97M-V, Hartree–Fock, MP2 and CCSD(T) (2 atoms): 338 s on 16 vCPUs (Intel Xeon).", "a search of the pair's configurations, in all-electron Hartree–Fock in PySCF (2 atoms): 18 s on 16 vCPUs (AMD EPYC).", "a wider search of the pair's configurations, in all-electron r²SCAN in PySCF (2 atoms): 38 s on 16 vCPUs (AMD EPYC).", "all-electron r²SCAN single points without spin in PySCF, of the pair and its atoms (2 atoms): 25 s on 16 vCPUs (AMD EPYC)."]}